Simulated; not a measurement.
{"material": "amorphous SiO₂/largely crystalline HfO₂ with an oxide layer of 75% Li and 25% Sc", "family": "dipole layers between amorphous silica and largely crystalline hafnia", "design": {"dopant": "Li", "codopant": "Sc", "share": 25}, "added_cations_1e14_per_cm2": {"Li": 5.44, "Sc": 1.81}, "method": "Learned potentials made this structure. NEP89 quenched the two films, and PET-MAD relaxed them, and then, with every mass set to 25 u, melted the middle of the stack at 5000 K, held it at 3200 K for 4.5 ps, cooled it to 1400 K in 9 ps and then to 100 K, and relaxed it. r²SCAN at 500 eV (PAW, Γ point, dipole correction) then relaxed it for up to 12 steps, towards 0.12 eV/Å. Atoms tagged 0 stayed where the potentials put them, and those tagged 2 moved as one body. The undoped stacks' and crystalline oxides' values were calculated beforehand in the DFT code, with the same PAW files. A threshold shift is the vacuum step of a blank, which is the same stack with a layer of HfO₂, less this stack's.", "check_against_measurements": "This method missed its check: for six elements, differences between mean shifts were 0.32 V off, where 0.25 was allowed and predicting no change gives 0.44. That supports a large change's direction, and not its size. The other quantities are unchecked. No measured shift was compared for Li. Measured with Sc alone, in other stacks: −0.05 V for a whole film of its oxide, with fixed charge taken out (Adachi et al., ECS Transactions 11(4), 157, 2007).", "limits": "There is no silicon channel, gate metal or fixed charge, and the layer was put at the interface by hand. The potentials have no explicit long-range electrostatics. PET-MAD's energies favour large dipoles more than r²SCAN's do, so it probably exaggerates differences between layers. The slab's free faces can set its gap. The melt's height is fixed by an assumed volume for each oxide, which the added thickness mostly repeats.", "note": "This is one small glass. Its step scatters from glass to glass by 0.6 to 1.2 V, depending on the layer, so only the mean of many is a prediction. A state's shares are as the DFT code divides it among the atoms, and another division would give other shares.", "zero_of_the_shifts": "The blank only adds HfO₂ to HfO₂, which should shift nothing, yet its vacuum step lies 0.26 ± 0.05 V from that of the stack with no layer, for an unknown cause. So the zero of these shifts is unsure by about that much, and those from the blank were mostly more negative than the measured ones.", "threshold_shift_of_all_cells_V": {"mean": -0.676, "standard_error": 0.066, "cells": 127, "mean_from_the_stack_with_no_layer": -0.414}, "r2SCAN": {"vacuum_step_hafnia_less_silica_eV": -1.083, "slab_gap_eV": 4.447, "highest_filled_state_shares": {"O": 0.94, "Si": 0.01, "Hf": 0.03, "Li": 0.01, "Sc": 0.01}, "lowest_empty_state_shares": {"O": 0.4, "Si": 0.03, "Hf": 0.5, "Li": 0.02, "Sc": 0.04}, "threshold_shift_V": -0.742, "largest_force_left_eV_per_angstrom": 0.54, "dopants": {"Li": {"effective_coordination_number": 2.9, "oxygen_bond_angstrom": 1.978, "share_of_its_oxygens_on_Si": 0.59, "share_of_its_oxygens_on_Hf": 0.65}, "Sc": {"effective_coordination_number": 4.53, "oxygen_bond_angstrom": 2.057, "share_of_its_oxygens_on_Si": 0.5, "share_of_its_oxygens_on_Hf": 0.5}}, "Si_O_Si_bridges": 43, "oxygens_on_one_Si": 10, "O_O_bonds": 0}, "structure_from_the_learned_potentials": {"cell_angstrom": [10.5, 10.5, 28.0], "elements": "O Si O O O O O O Si Si O O O Si O O O Si O O Si O O O Si Si O Si Si Si Si O O O O O O Si Si O Si O Si O O O O O Si Si O O O Si O O O Si O O Si O Si O O Si Si O O O O O Hf O O O Hf O O O O O O O O O Hf O Hf O O O O O O O Hf O O O O O Hf O Hf O O O Hf O Hf Hf Hf O O O Hf O Hf Hf O O O Hf Hf O Hf O Hf O O Hf O O O Hf O Hf Hf Hf O Hf O O O Li O O O O Li Li Sc Sc Li Li Li O", "tags": "11000011000111110101000110110001100010001001010111000100100101010110100021211122221122221212212211122111121222221212111121122122212211111212211111111111111111", "positions_angstrom": [[0.893, 3.977, 12.118], [0.783, 1.1, 9.554], [7.84, 9.416, 5.941], [8.157, 5.403, 7.73], [1.144, 0.239, 6.188], [3.814, 4.537, 5.928], [7.62, 8.976, 10.155], [6.755, 0.944, 9.977], [5.002, 1.686, 6.463], [2.759, 5.348, 6.891], [5.724, 2.92, 5.717], [6.028, 0.377, 13.114], [5.238, 9.51, 10.82], [5.053, 9.82, 12.424], [7.054, 4.837, 11.746], [8.218, 7.297, 12.068], [7.448, 3.324, 9.238], [10.312, 5.122, 11.532], [1.737, 1.59, 8.31], [3.519, 10.294, 12.522], [8.158, 5.497, 6.102], [0.932, 2.723, 5.99], [3.029, 6.828, 6.309], [9.494, 4.87, 10.132], [8.629, 8.701, 11.388], [9.995, 9.21, 8.993], [9.998, 8.513, 10.439], [0.379, 2.381, 12.225], [6.322, 9.556, 6.507], [4.019, 7.942, 6.925], [8.679, 4.283, 8.78], [5.134, 5.672, 10.313], [0.676, 6.476, 11.592], [1.177, 5.092, 6.79], [6.14, 9.698, 8.125], [0.122, 8.522, 5.945], [1.566, 1.393, 12.695], [4.744, 5.787, 8.787], [5.435, 4.437, 6.172], [9.903, 0.354, 9.043], [7.817, 5.853, 12.762], [5.652, 0.36, 5.846], [0.051, 3.935, 6.567], [3.039, 6.862, 12.617], [9.838, 3.474, 7.962], [5.287, 3.086, 10.476], [8.956, 8.503, 7.981], [1.759, 0.107, 10.437], [2.001, 10.476, 12.063], [6.193, 2.326, 9.378], [4.578, 7.365, 8.361], [5.369, 8.294, 6.093], [9.338, 4.465, 5.614], [3.932, 7.44, 13.894], [8.583, 6.984, 5.702], [2.973, 9.179, 6.834], [0.148, 2.139, 10.622], [1.333, 9.26, 6.791], [5.412, 1.902, 8.008], [4.639, 4.39, 12.683], [9.041, 8.372, 6.359], [5.14, 8.401, 13.339], [1.845, 1.586, 6.69], [8.784, 9.89, 12.404], [5.596, 4.886, 7.734], [5.505, 4.452, 11.378], [6.388, 9.893, 9.725], [3.397, 1.702, 6.28], [1.162, 9.166, 12.486], [3.217, 5.222, 8.473], [0.969, 8.95, 8.348], [6.674, 5.241, 5.473], [6.375, 7.766, 22.101], [1.283, 2.623, 18.338], [10.331, 6.028, 22.474], [3.774, 7.742, 16.951], [10.304, 7.802, 18.319], [4.142, 2.476, 18.766], [2.273, 9.524, 22.521], [5.078, 9.515, 22.47], [2.591, 4.268, 20.697], [10.372, 4.279, 20.511], [3.839, 9.604, 18.816], [7.108, 6.099, 14.141], [2.274, 6.018, 22.515], [7.847, 0.769, 20.71], [6.373, 0.767, 22.097], [7.519, 9.52, 22.527], [5.066, 4.439, 18.331], [10.378, 0.77, 20.514], [1.162, 5.841, 14.72], [10.323, 2.531, 22.465], [2.597, 0.769, 20.706], [7.598, 9.666, 15.106], [5.128, 7.76, 20.512], [7.85, 7.773, 20.716], [2.472, 9.357, 17.216], [6.256, 6.141, 18.016], [6.623, 3.639, 17.47], [5.121, 4.265, 20.504], [2.267, 2.523, 22.516], [7.035, 0.99, 17.808], [5.186, 0.664, 18.325], [1.146, 9.475, 18.685], [2.571, 6.16, 16.327], [10.38, 7.785, 20.521], [1.212, 7.825, 16.81], [7.844, 4.275, 20.704], [3.712, 6.018, 20.988], [7.514, 2.52, 22.516], [8.962, 6.023, 21.0], [1.124, 4.272, 22.094], [5.105, 7.634, 18.427], [5.127, 0.762, 20.509], [4.237, 0.974, 16.569], [5.076, 6.011, 22.466], [2.711, 2.445, 16.883], [1.643, 0.633, 16.826], [1.288, 7.37, 13.376], [10.443, 4.239, 18.386], [5.072, 2.518, 22.463], [9.23, 2.502, 18.824], [4.234, 6.213, 14.866], [1.129, 7.773, 22.104], [1.124, 0.772, 22.099], [3.852, 6.03, 18.956], [3.713, 9.519, 20.993], [7.519, 6.016, 22.525], [8.957, 2.524, 20.991], [2.688, 8.241, 14.638], [10.329, 9.531, 22.485], [3.708, 2.519, 20.986], [6.199, 9.212, 17.857], [9.179, 9.568, 18.866], [9.392, 0.738, 16.781], [8.048, 2.477, 16.85], [1.307, 5.448, 17.71], [6.369, 4.268, 22.092], [0.144, 0.807, 18.351], [8.966, 9.524, 21.005], [2.598, 7.771, 20.709], [7.996, 9.684, 17.042], [3.682, 4.349, 16.826], [9.349, 5.982, 18.862], [7.329, 2.032, 15.08], [2.901, 4.827, 12.679], [8.841, 7.848, 16.99], [9.333, 5.165, 12.87], [9.745, 2.369, 13.357], [1.666, 3.139, 15.358], [5.527, 5.004, 14.294], [7.984, 6.135, 17.387], [0.069, 3.966, 14.742], [7.961, 0.611, 13.792], [5.556, 1.178, 14.997], [1.321, 8.015, 10.605], [6.939, 7.994, 14.407], [9.542, 3.948, 16.496]]}, "structure_after_r2SCAN": {"cell_angstrom": [10.5, 10.5, 28.0], "elements": "O Si O O O O O O Si Si O O O Si O O O Si O O Si O O O Si Si O Si Si Si Si O O O O O O Si Si O Si O Si O O O O O Si Si O O O Si O O O Si O O Si O Si O O Si Si O O O O O Hf O O O Hf O O O O O O O O O Hf O Hf O O O O O O O Hf O O O O O Hf O Hf O O O Hf O Hf Hf Hf O O O Hf O Hf Hf O O O Hf Hf O Hf O Hf O O Hf O O O Hf O Hf Hf Hf O Hf O O O Li O O O O Li Li Sc Sc Li Li Li O", "tags": "11000011000111110101000110110001100010001001010111000100100101010110100021211122221122221212212211122111121222221212111121122122212211111212211111111111111111", "positions_angstrom": [[0.677, 4.056, 12.122], [0.766, 1.115, 9.522], [7.84, 9.416, 5.941], [8.157, 5.403, 7.73], [1.144, 0.239, 6.188], [3.814, 4.537, 5.928], [7.433, 8.837, 10.167], [6.808, 0.926, 9.952], [5.002, 1.686, 6.463], [2.759, 5.348, 6.891], [5.724, 2.92, 5.717], [5.901, 0.489, 12.794], [5.031, 9.618, 10.61], [4.906, 9.908, 12.208], [6.857, 4.773, 11.852], [8.012, 7.275, 12.134], [7.448, 3.324, 9.238], [10.116, 5.232, 11.614], [1.737, 1.59, 8.31], [3.386, 10.36, 12.434], [8.158, 5.497, 6.102], [0.932, 2.723, 5.99], [3.029, 6.828, 6.309], [9.403, 4.952, 10.154], [8.514, 8.606, 11.336], [9.995, 9.21, 8.993], [9.894, 8.455, 10.406], [0.259, 2.438, 12.08], [6.322, 9.556, 6.507], [4.019, 7.942, 6.925], [8.679, 4.283, 8.78], [5.088, 5.651, 10.316], [0.311, 6.641, 11.917], [1.177, 5.092, 6.79], [6.14, 9.698, 8.125], [0.122, 8.522, 5.945], [1.478, 1.526, 12.605], [4.744, 5.787, 8.787], [5.435, 4.437, 6.172], [9.903, 0.354, 9.043], [7.612, 5.818, 12.826], [5.652, 0.36, 5.846], [0.051, 3.935, 6.567], [2.694, 7.206, 12.542], [9.838, 3.474, 7.962], [5.252, 3.04, 10.468], [8.956, 8.503, 7.981], [1.657, 0.103, 10.44], [1.849, 10.555, 12.066], [6.201, 2.311, 9.382], [4.578, 7.365, 8.361], [5.369, 8.294, 6.093], [9.338, 4.465, 5.614], [3.778, 7.678, 13.677], [8.583, 6.984, 5.702], [2.973, 9.179, 6.834], [0.142, 2.254, 10.475], [1.333, 9.26, 6.791], [5.412, 1.902, 8.008], [4.372, 4.384, 12.626], [9.041, 8.372, 6.359], [5.073, 8.464, 13.063], [1.845, 1.586, 6.69], [8.691, 9.854, 12.26], [5.596, 4.886, 7.734], [5.331, 4.406, 11.383], [6.339, 9.897, 9.698], [3.397, 1.702, 6.28], [0.932, 9.346, 12.597], [3.217, 5.222, 8.473], [0.969, 8.95, 8.348], [6.674, 5.241, 5.473], [6.088, 7.696, 21.622], [1.014, 2.647, 17.928], [10.044, 5.958, 21.996], [3.31, 7.636, 16.709], [10.087, 7.635, 17.719], [3.879, 2.401, 18.291], [1.986, 9.454, 22.043], [4.791, 9.445, 21.992], [2.304, 4.198, 20.219], [10.085, 4.209, 20.032], [3.56, 9.555, 18.349], [6.912, 6.111, 14.208], [1.986, 5.948, 22.037], [7.56, 0.699, 20.231], [6.086, 0.697, 21.619], [7.232, 9.45, 22.049], [4.863, 4.364, 17.921], [10.091, 0.7, 20.035], [1.2, 5.727, 14.485], [10.036, 2.461, 21.986], [2.31, 0.699, 20.228], [7.406, 9.717, 14.711], [4.841, 7.69, 20.034], [7.563, 7.703, 20.238], [2.254, 9.378, 16.528], [5.937, 6.107, 17.513], [6.409, 3.631, 17.053], [4.834, 4.195, 20.026], [1.98, 2.453, 22.038], [6.745, 0.943, 17.347], [4.901, 0.564, 17.866], [0.873, 9.286, 18.013], [2.43, 5.941, 16.147], [10.093, 7.715, 20.043], [0.792, 7.989, 15.8], [7.557, 4.205, 20.226], [3.424, 5.948, 20.509], [7.227, 2.45, 22.037], [8.675, 5.953, 20.522], [0.836, 4.202, 21.616], [4.813, 7.598, 17.987], [4.84, 0.692, 20.031], [3.878, 0.788, 16.137], [4.789, 5.941, 21.988], [2.435, 2.335, 16.517], [1.301, 0.648, 16.398], [1.028, 7.66, 13.708], [10.139, 4.232, 17.959], [4.785, 2.448, 21.985], [8.959, 2.481, 18.368], [4.0, 6.383, 14.598], [0.842, 7.703, 21.626], [0.837, 0.702, 21.62], [3.538, 5.899, 18.45], [3.426, 9.449, 20.514], [7.232, 5.946, 22.047], [8.67, 2.454, 20.512], [2.774, 8.706, 14.488], [10.042, 9.461, 22.006], [3.421, 2.449, 20.508], [5.897, 9.135, 17.346], [8.927, 9.522, 18.393], [9.122, 0.716, 16.333], [7.807, 2.446, 16.437], [0.851, 5.808, 17.407], [6.082, 4.198, 21.614], [-0.141, 0.692, 17.895], [8.679, 9.454, 20.526], [2.311, 7.701, 20.231], [7.733, 9.635, 16.629], [3.496, 4.226, 16.378], [8.986, 5.906, 18.403], [7.061, 2.119, 14.678], [2.764, 5.17, 12.976], [8.575, 7.784, 16.484], [9.092, 5.096, 12.927], [9.537, 2.307, 13.104], [1.435, 3.13, 15.056], [5.272, 5.068, 14.217], [7.588, 6.067, 16.584], [-0.115, 4.014, 14.409], [7.84, 0.723, 13.466], [5.314, 1.302, 14.489], [1.28, 7.935, 10.952], [6.854, 8.073, 14.003], [9.276, 3.97, 16.1]]}, "run_times": ["melt and quench of 2 cells with the learned potential PET-MAD, 64 runs (158 atoms): 2,094 to 6,253 s each on 4 vCPUs (AMD EPYC, Intel Xeon).", "r²SCAN relaxation, 127 runs (158 atoms): 86 to 1,004 s each on 16 vCPUs (AMD EPYC, Intel Xeon).", "HSE06 single point, 4 runs (158 atoms): 359 to 595 s each on 16 vCPUs (AMD EPYC, Intel Xeon)."]}